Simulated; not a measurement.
{"formula": "LiGe3P3", "space_group": "Pmc2_1", "property": "relaxed structure and formation energy", "method": {"name": "r²SCAN", "program": "dft", "known_error": "On compounds other than oxides and halides in our tests, it missed measured formation enthalpies by 0.06 eV per atom and volumes by 1.6% on average. Its competing phases and elements may have used any of our builds. Put on one zero, their energies agreed within 0.13 meV per atom in nine of ten, but about one magnetic run in fifty ended in another state."}, "notes": ["A learned potential took the relaxation's first steps, and DFT finished it. No distortion of lower symmetry was looked for, except any that an order of spins or orbitals brings, so the crystal may be unstable against one.", "The hull is built from a list of measured and predicted phases of these elements, in the same method. Most of those were relaxed by a learned potential and then loosely by DFT, which in a few left the potential's cell as it was.", "A label such as Ge1 counts that element's sites, in the structure's order.", "The formation energy is relative to bcc Li, diamond Ge and black P (measured enthalpies usually start from red P or else from white P, which lies higher).", "Our list of phases has no other structure of this formula, so none was compared.", "The gap in r²SCAN is typically 20 to 30% too narrow, by our tests."], "values": {"formation_energy_eV_per_atom": -0.212, "energy_above_hull_meV_per_atom": 3, "cohesive_energy_eV_per_atom": 3.55, "band_gap_eV": 1.11, "gap_is_direct": false, "least_direct_gap_eV": 1.52, "density_g_per_cm3": 3.64, "volume_Å3_per_atom": 20.7, "magnetic_order": "none", "dimensions_of_bonding": 3, "is_polar": true, "nearest_neighbours_Å": {"Ge–P": 2.32, "Li–P": 2.75}, "neighbours": {"Li": "5 P (2 at 2.75, 1 at 2.79 and 2 at 2.97 Å) and 1 Ge at 2.85 Å", "Ge1": "2 P at 2.41 Å, 1 Ge at 2.58 Å and 1 Li at 2.85 Å [1 more P at 3.54 Å]", "Ge2": "3 P (1 at 2.35 and 2 at 2.38 Å) and 1 Ge at 2.58 Å [GeP₃, with angles of 97 and 99°]", "Ge3": "4 P at 2.32 Å [GeP₄ tetrahedron, angles 102 to 112°]", "P1": "3 Ge (2 at 2.32 and 1 at 2.35 Å) and 1 Li at 2.79 Å", "P2 and P3": "3 Ge at 2.32 to 2.41 Å and 2 Li at 2.75 to 2.97 Å"}, "shortest_distances_of_other_pairs_Å": {"Li–Li": 3.62}, "lowest_mixture_of_other_formulas": [{"formula": "Ge", "share_of_atoms": 0.429}, {"formula": "Li3P11", "space_group": "Cm", "share_of_atoms": 0.4, "formation_energy_eV_per_atom": -0.334, "structure_is_from": "OQMD"}, {"formula": "LiP2", "space_group": "P2_1/c", "share_of_atoms": 0.171, "formation_energy_eV_per_atom": -0.474, "structure_is_by_analogy": true}], "energy_above_that_mixture_meV_per_atom": 3}, "structure": {"cell": {"a": 3.616, "b": 7.983, "c": 10.037}, "sites": [["Li", "2a", 0, 0.1412, 0], ["Ge", "2a", 0, 0.1863, 0.2817], ["Ge", "2a", 0, 0.4942, 0.359], ["Ge", "2b", 0.5, 0.297, 0.5956], ["P", "2a", 0, 0.2541, 0.737], ["P", "2b", 0.5, 0.1009, 0.4253], ["P", "2b", 0.5, 0.4365, 0.0026]], "relaxed_in": "r²SCAN", "before_relaxation": {"source": "a calculated one, made by putting other elements into a structure from the Materials Project or the Crystallography Open Database and relaxing it with the learned potential PET-OMat", "space_group": "Pmc2_1", "cell": {"a": 3.651, "b": 8.036, "c": 10.077}, "sites": [["Li", "2a", 0, 0.14, 0], ["Ge", "2a", 0, 0.1847, 0.2813], ["Ge", "2a", 0, 0.4925, 0.3615], ["Ge", "2b", 0.5, 0.2966, 0.5977], ["P", "2a", 0, 0.253, 0.7401], ["P", "2b", 0.5, 0.0993, 0.4275], ["P", "2b", 0.5, 0.4354, 0.0049]]}}, "notes_on_the_results": {"notes": ["Through its 5 P, Li shares a face with 1 Ge, edges with 2 Li and 1 Ge, and corners with 10 Ge. Through its 2 P, Ge1 shares an edge with 1 Li, and corners with 2 Li and 4 Ge (Ge–P–Ge 97 to 104°). Through its 3 P, Ge2 shares a face with 1 Li, and corners with 2 Li and 6 Ge (Ge–P–Ge 92 to 101°). Through its 4 P, Ge3 shares corners with 6 Li and 8 Ge (Ge–P–Ge 92 to 104°).", "The relaxed crystal is itself among the listed phases, one built by analogy with a form of NaGe₃P₃.", "No moments survive from a start with parallel spins.", "The band gap is indirect, from the zone-boundary point k = (0, 0.5, 0) to the zone-boundary point k = (0.5, 0, 0). The least direct gap lies at the zone-boundary point k = (0, 0.5, 0). Here k is in the reciprocal axes of the conventional cell."]}, "run_times": {"relaxation_and_ground_state": ["The learned potential PET-MAD, first guess at the structure, which DFT may not use (14 atoms): 12 s on 4 vCPUs (AMD EPYC).", "r²SCAN single point, 2 runs (14 atoms): 21 s (120 k-points) and 22 s (40 k-points, spin-polarised) on 4 vCPUs (Intel Xeon 6975P-C).", "r²SCAN relaxation (14 atoms, 40 k-points, 7 steps): 37 s on 4 vCPUs (Intel Xeon 6975P-C).", "r²SCAN single point with band energies, 2 runs (14 atoms, 40 k-points): 9 s (bands at 15 k-points) and 48 s (bands at 66 k-points) on 4 vCPUs.", "Together these used 9.9 vCPU-minutes."]}}